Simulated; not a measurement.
{"formula": "Zr6Rh5Pt", "space_group": "Immm", "property": "relaxed structure and formation energy", "method": {"name": "r²SCAN", "program": "dft", "known_error": "On alloys and other crystals with few anions or none in our tests, it missed measured formation enthalpies by 0.05 eV per atom and volumes by 1.5% on average. Its competing phases and elements may have used any of our builds. Put on one zero, their energies agreed within 0.13 meV per atom in nine of ten, but about one magnetic run in fifty ended in another state."}, "notes": ["The values with spin–orbit coupling rest on a further run, with no atom moved. All the others leave it out.", "The hull is built from a list of measured and predicted phases of these elements, in the same method. Most of those were relaxed by a learned potential and then loosely by DFT, which in a few left the potential's cell as it was.", "In our tests the cohesive energies of 22 transition metals missed by 0.4 eV per atom on average, and a compound carries its elements' errors in proportion.", "The states at the Fermi level are averaged over about 0.1 eV.", "A label such as Zr1 counts that element's sites, in the structure's order.", "The formation energy is relative to ω-Zr (lower in r²SCAN than its usual form), fcc Rh and fcc Pt.", "Our list of phases has no other structure of this formula, so none was compared."], "values": {"formation_energy_eV_per_atom": -0.826, "energy_above_hull_meV_per_atom": 101, "cohesive_energy_eV_per_atom": 6.41, "band_gap_eV": 0.0, "states_at_fermi_level_per_eV_per_atom": 0.8, "unenhanced_sommerfeld_coefficient_mJ_per_K2_per_mol_of_atoms": 1.88, "density_g_per_cm3": 9.7, "volume_Å3_per_atom": 17.93, "magnetic_order": "none", "formation_energy_with_spin_orbit_eV_per_atom": -0.823, "band_gap_with_spin_orbit_eV": 0.0, "states_at_fermi_level_with_spin_orbit_per_eV_per_atom": 0.81, "dimensions_of_bonding": 3, "is_polar": false, "nearest_neighbours_Å": {"Zr–Rh": 2.7, "Zr–Pt": 2.83}, "neighbours": {"Zr1": "6 Rh (2 at 2.79, 2 at 2.83 and 2 at 3.09 Å), 2 Pt at 2.83 Å and 6 Zr (4 at 3.29, 1 at 3.30 and 1 at 3.33 Å)", "Zr2": "7 Rh at 2.70 to 2.97 Å, 1 Pt at 2.87 Å and 6 Zr at 3.27 to 3.35 Å", "Rh1": "8 Zr (4 at 2.83 and 4 at 2.89 Å), 4 Rh at 3.21 Å and 2 Pt at 3.31 Å", "Rh2": "8 Zr (2 at 2.79, 4 at 2.84 and 2 at 2.97 Å) and 6 Rh (2 at 3.20, 2 at 3.21 and 2 at 3.33 Å)", "Rh3": "8 Zr (2 at 2.70, 4 at 2.83 and 2 at 3.09 Å) and 4 Rh (2 at 3.20 and 2 at 3.33 Å)", "Pt": "8 Zr (4 at 2.83 and 4 at 2.87 Å) and 2 Rh at 3.31 Å"}, "lowest_mixture_of_other_formulas": [{"formula": "ZrRh", "space_group": "Pnma", "share_of_atoms": 0.833, "formation_energy_eV_per_atom": -0.871, "structure_is_from": "the Materials Project"}, {"formula": "ZrPt", "space_group": "Cmcm", "share_of_atoms": 0.167, "formation_energy_eV_per_atom": -1.207, "structure_is_from": "the Materials Project"}], "energy_above_that_mixture_meV_per_atom": 101}, "structure": {"cell": {"a": 4.59, "b": 6.621, "c": 14.16}, "sites": [["Zr", "4g", 0, 0.2511, 0], ["Zr", "8l", 0, 0.2472, 0.3339], ["Rh", "2b", 0, 0.5, 0.5], ["Rh", "4i", 0, 0, 0.1586], ["Rh", "4j", 0.5, 0, 0.3157], ["Pt", "2c", 0.5, 0.5, 0]], "relaxed_in": "r²SCAN", "before_relaxation": {"source": "a calculated one from the Alexandria database", "space_group": "Immm", "cell": {"a": 4.702, "b": 6.544, "c": 14.163}, "sites": [["Zr", "4g", 0, 0.2496, 0], ["Zr", "8l", 0, 0.2498, 0.3328], ["Rh", "2b", 0, 0.5, 0.5], ["Rh", "4i", 0, 0, 0.1641], ["Rh", "4j", 0.5, 0, 0.326], ["Pt", "2c", 0.5, 0.5, 0]]}}, "notes_on_the_results": {"notes": ["DFT reaches this structure both by itself and after a learned potential has taken the relaxation's first steps. No distortion of lower symmetry was looked for, except any that an order of spins or orbitals brings, so the crystal may be unstable against one.", "No lower state came from starting with parallel or opposed spins."]}, "run_times": {"relaxation_and_ground_state": ["The learned potential PET-MAD, first guess at the structure, which DFT may not use (12 atoms): 13 s on 4 vCPUs (AMD EPYC).", "r²SCAN single point, 16 runs (12 atoms): from 12 s (240 k-points, light settings) to 42 s (144 k-points, spin-polarised, light settings) on 4 vCPUs, summing to 6.9 min.", "r²SCAN single point, 6 runs: from 9 s (12 atoms, 432 k-points) to 75 s (24 atoms, 120 k-points, spin-polarised, light settings) on 16 vCPUs, summing to 3.5 min.", "r²SCAN relaxation, 2 runs (12 atoms, 6 steps): 11 s (200 k-points) and 12 s (432 k-points) on 16 vCPUs (AMD EPYC).", "r²SCAN relaxation (12 atoms, 64 k-points, 5 steps): 14 s on 4 vCPUs (AMD EPYC).", "r²SCAN single point with band energies (12 atoms, 192 k-points, bands at 175 k-points): 10 s on 16 vCPUs (AMD EPYC).", "r²SCAN single point with density of states (12 atoms, 135 k-points, 1,080-point k-mesh for the density of states): 16 s on 16 vCPUs (Intel Xeon).", "r²SCAN+SOC single point with density of states (12 atoms, 135 k-points, 1,080-point k-mesh for the density of states): 43 s on 16 vCPUs (AMD EPYC).", "Together these used 1.8 vCPU-hours."]}}